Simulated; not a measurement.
{"formula": "AcMo(PO4)2", "space_group": "P-3", "property": "refractive index and optical absorption", "method": {"name": "r²SCAN+U by independent particles, moved to HSE06's gap, without excitons, local fields, phonons or spin–orbit coupling", "program": "dft", "known_error": "We have no test on magnets, and in our tests on 54 other crystals with direct gaps over 1.2 eV, it missed the refractive index measured below the gap by 3% on average."}, "notes": ["In a magnet one shift for all transitions is crude, and those within an ion's own shell, which colour many such crystals, are missing.", "Spin–orbit coupling, which is left out, may change the gap and this spectrum.", "The onsets share the error of HSE06's gap. In our one test on a magnet of a 4d or 5d metal HSE06's gap was about 2 eV wider than the measured one, and in 44 magnetic insulators of 3d metals it missed by 0.7 eV on average.", "Coordinates of k are in the reciprocal axes of the conventional cell.", "The remaining notes are on the crystal's structure and ground state.", "The gap in r²SCAN+U may be too narrow, but a U on Mo or W can also open a gap in a crystal that is really a metal.", "r²SCAN+U can choose the wrong magnetic order, or give one to a crystal that really has none."], "caution": "Some of these results are doubtful; see the notes after them.", "structure": {"cell": {"a": 4.98, "c": 7.383}, "sites": [["Ac", "1a", 0, 0, 0], ["Mo", "1b", 0, 0, 0.5], ["P", "2d", "1/3", "2/3", 0.2457], ["O", "2d", "1/3", "2/3", 0.0375], ["O", "6g", 0.0786, 0.3443, 0.3073]], "relaxed_in": "r²SCAN+U (U = 2.7 eV on Mo)", "starting_structure": "a calculated one from the Alexandria database"}, "values": {"refractive_index_at_long_wavelengths": 1.81, "electronic_permittivity": 3.29, "refractive_index_at_589_nm": 1.84, "refractive_index_at_589_nm_by_polarisation": {"across c": 1.83, "along c": 1.86}, "birefringence_at_long_wavelengths": 0.034, "birefringence_at_589_nm": 0.036, "abbe_number": 49, "onset_of_direct_absorption_at_1_per_μm_eV": 5.16, "onset_above_band_gap_eV": 1.19, "onset_of_direct_absorption_at_10_per_μm_eV": 6.5, "direct_absorption_at_589_nm_per_μm": 0, "efficiency_of_an_ideal_solar_cell_0.5_μm_thick_by_direct_absorption_percent": 0.0}, "ground_state": {"method": "r²SCAN+U", "program": "dft", "energy_above_hull_meV_per_atom": 17, "magnetic_order": "ferromagnetic", "kind_of_order_is_decided_in_this_method": false}, "notes_on_the_results": {"notes": ["Every transition is moved up by 0.12 eV, which makes the least direct gap 4.98 eV, as in HSE06. The band gap in HSE06 is 3.97 eV, and without a phonon or the flip of a spin nothing is absorbed between the two.", "The transition across r²SCAN+U's least direct gap, at a point near k = (0.35, 0.02, 0.41), is weak: its Kane energy 2|p|²/m is 0.01 eV, as a mean over polarisations (0.02 across c and 0.00 along c). The first transition at that point whose mean Kane energy is 1 eV or more lies 1.91 eV higher.", "Some polarisation reaches 1 per μm at 5.14 eV, and at 5.55 eV all of them do, a spread of 0.41 eV. By axis, it is first reached at 5.14 eV across c and 5.55 eV along c.", "Up to 12 eV, the mean ε₂, smoothed by 0.1 eV, has peaks of 0.22 at 5.5 eV, 2.4 at 6.9 eV, 3.9 at 8.4 eV and 3.5 at 11.5 eV.", "HSE06 can hold up moments and open a false gap in a compound of a 4d or 5d metal that is really a metal, as many ruthenates and molybdates are.", "The remaining notes are on the crystal's structure and ground state.", "The magnetic order is undecided, since the lowest states are too close to rank with confidence.", "The gap depends on the order: in r²SCAN+U and on the same k-points, another state, with opposed spins and no net moment, has a gap that is 0.07 eV wider."]}, "run_times": {"this_property": ["HSE06 single point with band energies (12 atoms, 36 k-points, bands at 3 k-points, spin-polarised): 34 s on 16 vCPUs (Intel Xeon).", "PBEsol+U single point (12 atoms, 18 k-points, spin-polarised): 7 s on 4 vCPUs (Intel Xeon).", "HSE06 single point (12 atoms, 36 k-points, spin-polarised): 7 s on 16 vCPUs (AMD EPYC).", "r²SCAN+U single point with independent-particle optics, 2 runs (12 atoms, 288 k-points, spin-polarised): 35 s (1 k-point for the optics, 40 empty bands) and 3.9 min (53 empty bands, k·p interpolation between the k-points) on 16 vCPUs (Intel Xeon).", "Together these used 83 vCPU-minutes."]}}